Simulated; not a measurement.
{"formula": "RbHgI", "space_group": "P4/nmm", "property": "effective masses", "method": {"name": "r²SCAN+rVV10 without spin–orbit coupling or phonons, as the bare bands' conductivity masses, averaged over each edge's carriers at 300 K", "program": "The DFT code and BoltzTraP2 26.3.1", "known_error": "In our tests against HSE06 with spin–orbit coupling, r²SCAN's mean masses were 8% off for the electrons of 12 semiconductors and 13% off for the holes of nine, which were mostly too light."}, "notes": ["A carrier's mass is the harmonic mean over directions.", "The distance to the next band is the least at one k-point, among the states within 0.1 eV of the edge.", "Spin–orbit coupling on its heavy atoms can change the masses markedly.", "Values are capped at 50 mₑ. A heavier mass is only rough, and the interpolation's noise can make it far too light.", "The remaining notes are on the crystal's structure and ground state.", "The gap in r²SCAN+rVV10 is typically 20 to 30% too narrow, by our tests."], "structure": {"origin_choice": 2, "cell": {"a": 5.05, "c": 9.562}, "sites": [["Rb", "2c", 0.25, 0.25, 0.3034], ["Hg", "2a", 0.75, 0.25, 0], ["I", "2c", 0.25, 0.25, 0.6832]], "relaxed_in": "r²SCAN+rVV10", "starting_structure": "a calculated one from the Alexandria database"}, "values": {"electron_mass_mₑ": 0.4, "electron_masses_by_direction_mₑ": {"in the ab plane": 0.33, "along c": 0.75}, "electron_density_of_states_mass_mₑ": 0.78, "effective_density_of_conduction_states_at_300_K_per_cm3": 1.7e+19, "conduction_bottom_at": "M", "distance_to_the_next_conduction_band_eV": 0.0, "hole_mass_mₑ": 0.66, "hole_masses_by_direction_mₑ": {"in the ab plane": 0.44, "along c": "over 50"}, "hole_density_of_states_mass_mₑ": 1.4, "effective_density_of_valence_states_at_300_K_per_cm3": 4.4e+19, "valence_top_at": "Z", "distance_to_the_next_valence_band_eV": 0.48}, "ground_state": {"method": "r²SCAN+rVV10", "program": "dft", "energy_above_hull_meV_per_atom": 102, "magnetic_order": "none"}, "notes_on_the_results": {"notes": ["Two bands meet at the conduction bottom, to within 5 meV.", "Holes, whose edge lies at Z: 0.44 mₑ in the ab plane and 190 along c, with a harmonic mean of 0.66. Their density-of-states mass, with all bands and valleys, is 1.45 mₑ. At the edge's own wavevector, the next band lies 0.57 eV lower. Among the states within 0.1 eV of the edge, that vertical distance falls to about 0.48 eV."]}, "run_times": {"this_property": ["r²SCAN+rVV10 single point with band energies (6 atoms, 75 k-points, bands at 30 k-points): 16 s on 4 vCPUs (Intel Xeon).", "r²SCAN+rVV10 single point with band energies, 5 runs (6 atoms, 75 k-points): from 7 s (bands at 123 k-points) to 15 s (bands at 320 k-points) on 16 vCPUs, summing to 55 s.", "BoltzTraP2, band interpolation and Boltzmann transport (6 atoms, 3 bands, 602 irreducible k-points): 9 s on 4 vCPUs (AMD EPYC).", "Together these used 16 vCPU-minutes."]}}